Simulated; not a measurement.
{"formula": "Sr2ZnScO5", "space_group": "Cmc2_1", "property": "magnetic moments under pressure", "method": {"name": "r²SCAN, from cells of slightly less and more volume with the shape and atoms relaxed, at 0 K", "program": "dft", "known_error": "In our tests of r²SCAN on three strongly magnetic metals, the net moment's fall with pressure was within 12% of the measured one in two of them, but three times too small in YFe₂, and in 29 crystals whose d ln m/d ln V was 1 or more, another meta-GGA found no magnetic order in half, and typically differed by a factor of two in the rest."}, "notes": ["The remaining notes are on the crystal's structure and ground state.", "r²SCAN can give a metal moments that are too large, or that the real one lacks, and can choose the wrong order."], "caution": "Some of these results are doubtful; see the notes after them.", "values": {"log_moment_slope_with_log_volume": 0.23, "hydrostatic_bulk_modulus_GPa": 110}, "structure": {"cell": {"a": 3.301, "b": 14.037, "c": 10.337}, "sites": [["Sr", "4a", 0, 0.1166, 0], ["Sr", "4a", 0, 0.1318, 0.4081], ["Zn", "4a", 0, 0.4907, 0.2264], ["Sc", "4a", 0, 0.2141, 0.6979], ["O", "4a", 0, 0.0592, 0.6609], ["O", "4a", 0, 0.2882, 0.0627], ["O", "4a", 0, 0.2999, 0.328], ["O", "4a", 0, 0.3635, 0.6963], ["O", "4a", 0, 0.4995, 0.9119]], "relaxed_in": "r²SCAN", "starting_structure": "a calculated one from the Alexandria database"}, "ground_state": {"method": "r²SCAN", "program": "dft", "energy_above_hull_meV_per_atom": 114, "magnetic_order": "ferromagnetic"}, "notes_on_the_results": {"notes": ["With 2% less and more volume (steps of 0.02 in ln V), and the shape and atoms relaxed, in the same magnetic order, the pressure changes by +2.31 and −2.10 GPa, which is a bulk modulus of 110 GPa. Each 1% of volume changes a by 0.22%, b by 0.35% and c by 0.44%.", "The integral of the spin density's size, which is 0.13 μB per atom, changes by −0.46% when squeezed and by +0.47% when stretched, so d ln m/d ln V is 0.23. The net moment doesn't change.", "Its elastic constants didn't settle whether the structure is mechanically stable, and these results are for it with its symmetry kept.", "The remaining notes are on the crystal's structure and ground state.", "The crystal's carriers and moments are those of holes in its anions' p bands. A functional without exact exchange spreads such holes too far, and so can a hybrid on the same symmetric structure. A real crystal would probably trap them, on single anions or in bonds between two, and not be a magnetic metal."]}, "run_times": {"this_property": ["r²SCAN relaxation in a fixed cell, 8 runs (18 atoms, 432 k-points, spin-polarised): from 66 s (3 steps) to 2.1 min (6 steps) on 16 vCPUs (AMD EPYC), summing to 12 min."]}}